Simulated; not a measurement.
{"formula": "NbRh5Ga4", "space_group": "P4/mmm", "property": "orbital make-up of the electronic states", "method": {"name": "r²SCAN, with Löwdin's projections of the states", "program": "our DFT code", "known_error": "In our tests on 61 crystals, our DFT code and VASP agreed within 0.05 eV on a centre and 1 point on a share nine times in ten, but another choice of orbitals often changes a share by 10 to 60% of itself, and typically moves a centre by 0.1 eV, or by 0.3 for an early metal's d and 0.7 for a metal's p."}, "notes": ["Our DFT code projects the states on free atoms' orbitals, made orthogonal by Löwdin's method, and our own script averages over energy, so counts and shares are approximate.", "A shell's centre is the mean energy of the middle 80% of its filled states, over all its element's atoms, and its marks are the means around their 10% and 90% points. Its count includes its share of the bonds, so a formally empty shell has one too.", "Energies are from the Fermi level, and states are counted down to −12 eV, or −17 for Nb 4d, Ga 4s and Ga 4p. A shell may have gaps between its marks, so its centre is a mean and needn't be a level. Weight in a distant band can pull a mark far out, and the centre too.", "Densities of states are of both spins, and are converged to about 5%, except beside narrow peaks and in dips. Those at the Fermi level are averaged over about 0.1 eV, so beside a steep edge they take in its tail.", "The rest of the states lies in shells that aren't named, such as most elements' outer s, or in no orbital, as between the atoms. Most metals' empty p shells aren't projected on, so their neighbours' counts and shares take in part of that weight."], "values": {"filled_shells": {"Nb 4d": {"electrons_per_atom": 4.1, "centre_eV": -2.42, "lower_mark_eV": -4.7, "upper_mark_eV": -0.4}, "Rh 4d": {"electrons_per_atom": 8.4, "centre_eV": -3.11, "lower_mark_eV": -5.5, "upper_mark_eV": -1.4}, "Ga 4s": {"electrons_per_atom": 1.0, "centre_eV": -8.19, "lower_mark_eV": -10.3, "upper_mark_eV": -4.6}, "Ga 4p": {"electrons_per_atom": 2.1, "centre_eV": -4.76, "lower_mark_eV": -8.7, "upper_mark_eV": -1.6}}, "states_at_the_fermi_level_per_eV_per_atom": 0.31, "mean_states_per_eV_per_atom_in_ranges_from_the_fermi_level": {"−1.5 to 0 eV": 0.45, "−0.3 to 0 eV": 0.28, "0 to 0.3 eV": 0.31, "0 to 1.5 eV": 0.51}, "shares_at_the_fermi_level_percent": {"Rh 4d": 54, "Nb 4d": 27, "Ga 4p": 11, "Ga 4s": 4, "the rest": 4}, "states_at_the_fermi_level_per_eV_per_atom_of_its_element": {"Nb 4d": 0.85, "Rh 4d": 0.34, "Ga 4s": 0.032, "Ga 4p": 0.085}}, "structure": {"cell": {"a": 2.942, "c": 16.095}, "sites": [["Nb", "1a", 0, 0, 0], ["Rh", "1d", 0.5, 0.5, 0.5], ["Rh", "2h", 0.5, 0.5, 0.1188], ["Rh", "2h", 0.5, 0.5, 0.311], ["Ga", "2g", 0, 0, 0.2112], ["Ga", "2g", 0, 0, 0.4042]], "relaxed_in": "r²SCAN", "starting_structure": "a calculated one from the Open Quantum Materials Database"}, "ground_state": {"method": "r²SCAN", "program": "our DFT code", "energy_above_hull_meV_per_atom": 9, "magnetic_order": "none"}, "notes_on_the_results": {"notes": ["Within 1.5 eV of the Fermi level the density of states, per eV and atom and averaged over about 0.1 eV, is highest (0.92) at the lower end of that range. Within 1.5 eV of the Fermi level it is lowest (0.27) at −0.20 eV."]}, "run_times": {"this_property": ["Our DFT code, r²SCAN single point with density of states (10 atoms, 432 k-points, 1,936-point k-mesh for the density of states): 21 s on 16 vCPUs (AMD EPYC)."]}}